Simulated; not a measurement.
{"formula": "Li3Mg5SnAs3", "space_group": "R3m", "property": "refractive index and optical absorption", "method": {"name": "r²SCAN by independent particles, moved to HSE06's gap, without excitons, local fields, phonons or spin–orbit coupling", "program": "dft", "known_error": "In our tests on 54 crystals with direct gaps over 1.2 eV, it missed the refractive index measured below the gap by 3% on average, while Abbe numbers were about a quarter too high, and absorption near the edge was often only half the measured."}, "notes": ["The remaining notes are on the crystal's structure and ground state.", "With spin–orbit coupling a gap in r²SCAN is usually too narrow, so it needn't be nearer the real one than the gap without."], "caution": "Some of these results are doubtful; see the notes after them.", "structure": {"cell": {"a": 4.499, "c": 43.648}, "sites": [["Li", "3a", 0, 0, 0], ["Li", "3a", 0, 0, 0.2526], ["Li", "3a", 0, 0, 0.5055], ["Mg", "3a", 0, 0, 0.1313], ["Mg", "3a", 0, 0, 0.3736], ["Mg", "3a", 0, 0, 0.6255], ["Mg", "3a", 0, 0, 0.7507], ["Mg", "3a", 0, 0, 0.8784], ["Sn", "3a", 0, 0, 0.4397], ["As", "3a", 0, 0, 0.1928], ["As", "3a", 0, 0, 0.687], ["As", "3a", 0, 0, 0.9399]], "relaxed_in": "r²SCAN", "starting_structure": "a calculated one, made by putting other elements into a structure from the Materials Project or the Crystallography Open Database and relaxing it with the learned potential PET-OMat"}, "values": {"refractive_index_at_long_wavelengths": 2.98, "electronic_permittivity": 8.87, "refractive_index_at_589_nm": 3.55, "refractive_index_at_589_nm_by_polarisation": {"across c": 3.61, "along c": 3.44}, "birefringence_at_long_wavelengths": 0.055, "birefringence_at_589_nm": 0.171, "abbe_number": null, "onset_of_direct_absorption_at_1_per_μm_eV": 1.87, "onset_above_band_gap_eV": 1.57, "onset_of_direct_absorption_at_10_per_μm_eV": 2.65, "direct_absorption_at_589_nm_per_μm": 3.5, "efficiency_of_an_ideal_solar_cell_0.5_μm_thick_by_direct_absorption_percent": 1.3}, "ground_state": {"method": "r²SCAN", "program": "dft", "energy_above_hull_meV_per_atom": 34, "magnetic_order": "none"}, "notes_on_the_results": {"notes": ["Every transition is moved up by 0.06 eV, which makes the least direct gap 0.65 eV, as in HSE06. The band gap in HSE06 is 0.29 eV, and without phonons nothing is absorbed between the two.", "The transition across r²SCAN's least direct gap, at Γ, is weak: its Kane energy 2|p|²/m is 0.23 eV, as a mean over polarisations (0.35 across c and 0.00 along c). That is summed over the 2 transitions within about 0.03 eV of the lowest. The first transition at that point whose mean Kane energy is 1 eV or more lies 1.19 eV higher.", "Direct absorption that is under 1 per μm, but can still matter in a thick piece, begins at the least direct gap of 0.65 eV.", "The polarisations' onsets lie close together: their spread, from where one reaches 1 per μm to where all do, is 0.01 eV.", "Up to 8 eV, the mean ε₂, smoothed by 0.1 eV, has a peak of 21 at 4.0 eV.", "Light of 589 nm lies above the direct gap, so the index there is the real part of a complex one, which we haven't tested and which can change fast with the wavelength. The mean index rises by 0.4298 from 656 to 486 nm, for an Abbe number of 5.9, which doesn't count, since the crystal absorbs at or near those wavelengths.", "Sunlight (AM1.5G) offers 69.0 mA/cm² above the band gap of 0.29 eV, of which a film 500 nm thick on a mirror, with no reflection at its front, absorbs 25.0 by direct transitions. With only the radiative loss of a perfect absorber with that gap, a film's efficiency would be 1.3%. With so indirect a gap a real film also absorbs with a phonon's help, as silicon does, and could be far more efficient.", "Spin–orbit coupling, which is left out, narrows the least direct gap by 0.16 eV, and may move the onsets by as much. The absorption at 589 nm could then be much stronger. A solar cell's efficiency could be far from this one.", "The onsets share the error of HSE06's gap. In our tests on 27 semiconductors to which it gave under 1 eV, HSE06 missed the measured gap by 0.2 eV on average.", "The remaining notes are on the crystal's structure and ground state.", "In r²SCAN, a gap as narrow as this crystal's is often half the real one, or less."]}, "run_times": {"this_property": ["HSE06 single point with band energies, 2 runs (12 atoms, 100 k-points): 53 s (bands at 2 k-points) and 57 s (bands at 3 k-points) on 16 vCPUs (Intel Xeon).", "r²SCAN single point with independent-particle optics (12 atoms, 128 k-points, 108 bands, k·p interpolation between the k-points): 3.0 min on 4 vCPUs (Intel Xeon).", "r²SCAN single point with independent-particle optics (12 atoms, 128 k-points, 1 k-point for the optics, 18 empty bands): 33 s on 4 vCPUs (Intel Xeon).", "Together these used 43 vCPU-minutes."]}}